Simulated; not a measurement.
{"formula": "In2AlAs3", "space_group": "I-4m2", "property": "point defect", "of": {"defect": "In on Al's site"}, "method": {"name": "DD-RSH-CAM supercell at one k-point, with the atoms held where r²SCAN+rVV10 left them after a search in PBEsol, and corrected for its size", "program": "VASP 6.6.1, with our DFT code for the band gap and the permittivities, and pydefect 0.10.1 for the correction"}, "notes": ["Charges from +2 to −2 were calculated, in a supercell of 54 atoms whose images lie 12.6 Å apart. There, at one mean-value k-point, away from Γ, VASP relaxed 16 defect structures with PBEsol, and then, with r²SCAN+rVV10, the best at each charge that the defect held. A relaxation stops, often at its first step in the second functional, once it is predicted to gain under 4 meV more in the first or 8 meV in the second, and that gain is counted. One that runs out of steps may have up to 50 meV left. The size correction (after Kumagai and Oba) uses a static permittivity of 12.9 to 13.2 by axis.", "An electron that might trap itself beside it wasn't sought. Only the nearest neighbours are listed, so longer bonds may be left out."], "caution": "The crystal's structure or ground state is in some doubt; see the notes after the results.", "structure": {"cell": {"a": 4.196, "c": 17.837}, "sites": [["In", "4e", 0, 0, 0.3374], ["Al", "2a", 0, 0, 0], ["As", "2c", 0, 0.5, 0.25], ["As", "4f", 0, 0.5, 0.5742]], "relaxed_in": "r²SCAN+rVV10", "starting_structure": "a calculated one, made by putting other elements into a structure from the Materials Project or the Crystallography Open Database and relaxing it with the learned potential PET-OMat"}, "values": {"host_band_gap_eV": 1.25, "stable_charges": [0], "transition_levels": []}, "ground_state": {"method": "r²SCAN+rVV10", "program": "our DFT code", "energy_above_hull_meV_per_atom": 13, "magnetic_order": "none"}, "notes_on_the_results": {"notes": ["VASP then ran DD-RSH-CAM on one of the defect's structures and on the perfect cell, with the atoms held. Those are the states that were stable in r²SCAN or might become so, and the hybrid hasn't tested any other charge. The valence-band top is the perfect cell's highest level, moved by r²SCAN's step from its k-point to the true top, and the gap of 1.3 eV is DD-RSH-CAM's by our DFT code. DD-RSH-CAM's share of exact exchange falls from 100% at short range to 10% at long range, which is the inverse of the crystal's electronic permittivity, and is half way between at 0.4 Å.", "The defect is neutral at every Fermi level, with no level found in the gap. No positive state was found to be stable in the gap. No negative state was found to be stable in the gap.", "Counting from the valence-band top, the study from r²SCAN+rVV10's energies, in HSE06's gap of 1.1 eV, has no level in the gap.", "At a charge of 0, it has 4 As at 2.63 Å, where Al had 4 As at 2.48 Å.", "The remaining notes are on the crystal's structure and ground state.", "At its size, the gap in r²SCAN+rVV10 is typically 20 to 40% too narrow, by our tests, and can be under half the real one."], "on_the_method": {"known_error": "This sort of defect wasn't checked systematically, but donors' levels deeper than 0.1 eV were 0.4 eV from measured ones on average, and anion vacancies' 0.2 eV."}}, "run_times": {"this_property": ["Our DFT code, r²SCAN DFPT permittivity and Born charges with their ground state (6 atoms, 144 k-points, 576-point k-mesh for the density and further k-points of its own for the field's response): 2.1 min on 4 vCPUs (AMD EPYC).", "Our DFT code, RPA@r²SCAN dielectric matrix at one q-point with its ground state (6 atoms, 9 k-points, 655 empty bands, 150 eV screening cutoff): 17 s on 16 vCPUs (AMD EPYC).", "Our DFT code, DD-RSH-CAM single point (6 atoms, 147 k-points): 52 s on 16 vCPUs (AMD EPYC).", "Our DFT code, r²SCAN single point, 2 runs (6 atoms): 9 s (243 k-points) and 10 s (64 k-points) on 4 vCPUs (AMD EPYC).", "Our DFT code, r²SCAN single point with band energies, 2 runs (6 atoms, 144 k-points): 7 s (bands at 3 k-points) and 16 s (bands at 87 k-points) on 4 vCPUs (AMD EPYC).", "Our DFT code, HSE06 single point (6 atoms, 147 k-points): 22 s on 16 vCPUs (AMD EPYC 9R45).", "Our DFT code, r²SCAN single point with band energies (6 atoms, 147 k-points, bands at 4 k-points): 6 s on 4 vCPUs (AMD EPYC 9R45).", "Our DFT code, r²SCAN DFPT Γ-point phonons, permittivity and Born charges with their ground state (6 atoms, 144 k-points, 576-point k-mesh for the density and further k-points of its own for the field's response): 3.1 min on 4 vCPUs (Intel Xeon 6975P-C).", "pydefect, finite-size charge corrections, 13 runs: 2 to 4 s each on 4 vCPUs (AMD EPYC), summing to 37 s.", "Its runs, timed or not, include those on the perfect crystal, and the semilocal search for the defect's structures."]}}